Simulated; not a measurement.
{"material": "amorphous Mg₀.₆Zr₀.₄O₁.₄ on Ga₂AsP", "family": "amorphous insulators on silicon, germanium and other cubic channels", "design": {"channel": "Ga2AsP", "host": "Mg", "guest": "Zr", "share": 0.4, "nitrogen": 0}, "what": "one periodic stack of amorphous Mg₀.₆Zr₀.₄O₁.₄ and Ga₂AsP(001), with two interfaces", "formula": "Ga48Mg34Zr23As20O92P20", "method": "A stack is periodic, with two abrupt interfaces on Ga₂AsP(001), and has no native oxide, interlayer, hydrogen or fixed charge. Both of the channel's faces end in Ga. The insulator has just enough extra anions to take the electrons of the faces' cut bonds. The channel is an unstrained, ordered cell of eight atoms, and not a random alloy. The insulator was melted and quenched between the faces by the learned potential PET-MAD, with every mass set to 25 u, under restraints that keep the channel whole, its back bonds free of anions, the anions apart and the film unpolarised. Then r²SCAN relaxed it for up to about eight steps at one k-point, with the channel's inner planes held, and lined up the two sides by the potentials at their atoms. The insulator's edges are medians over 6 cells of the glass alone, which PET-MAD quenched and r²SCAN relaxed. They are from PBE0 with 1/ε∞ of exact exchange, in one snapshot of PET-MAD's zero-point and 300 K vibrations. The channel's edges are HSE06's at r²SCAN's lattice, with the valence edge raised as spin–orbit coupling raises r²SCAN's. The code is our DFT code, but for the channel's lattice and spin–orbit shift and the glass's ε∞, which are VASP's.", "check_against_measurements": {"summary": "This method failed its check, against internal photoemission from one group on 12 channels and photoemission from seven groups on silicon. Between channels, a change in the insulator's conduction edge over the channel's valence edge was 0.68 eV off (root mean square), where 0.5 was allowed and predicting no change gives 0.70. A change of insulator was 0.69 eV off for electrons, against 0.64, and 0.87 for holes, against 0.92. Without silica, both were about twice as far off as predicting no change. Against internal photoemission, the conduction edges of insulators other than silica lay 0.5 eV too low on silicon, on average, and 0.5 eV too high on germanium. Barriers for holes were 0.7 eV too high on average, and Al₂O₃'s and HfO₂'s on silicon 0.9 to 2.3 eV too high. Nine of the alloy channels weren't compared, SiGe among them. The channel's gap, which the barrier for electrons subtracts, is unchecked, as are the density, the permittivity and the bonds.", "properties": {}}, "caveats": ["The potential feels no long-range field, and it sets where the ions near the interface end up, and so the interface's dipole. Melting eight pairs again in r²SCAN moved their mean barriers by up to 0.7 eV, and the standard errors leave that out.", "A stack has a gap if r²SCAN gives it over 0.3 eV at its one k-point. The others are averaged in, and the mean is unsound if they are the majority.", "By our own rule, a cell is partly crystallised if its cations' strongest Bragg peak is over half a perfect crystal's. Glassy ones have 0.15 to 0.4 of it, and some lie between.", "The hybrid's gaps of these glasses can miss those of real films by about 2 eV either way. Silica's is 9.9 eV against a measured 8.9 (Afanas'ev and Stesmans, 2000)."], "this_stack": {"electron_barrier_ev": 1.474, "hole_barrier_ev": 2.729, "r2scan_gap_at_one_k_point_ev": 1.915}, "mean_of_all_stacks": {"electron_barrier_ev": 1.433, "hole_barrier_ev": 2.771, "percent_with_a_gap": 100.0}, "partly_crystallised": false, "strongest_bragg_peak_of_the_cations": 0.394, "mean_atom_of_the_channel_faces": {"bonds_to_insulator_anions": 2.0, "bonds_to_insulator_cations": 0.125, "bonds_along_the_face": 0.0, "share_with_under_four_bonds": 0.125}, "largest_force_left_ev_angstrom": 0.209, "quench_ps": 13.8, "structure_from_learned_potential": {"lattice_angstrom": [[11.115, 0.0, 0.0], [0.0, 11.115, 0.0], [0.0, 0.0, 31.727]], "sites_fractional": [["Ga", 0.9408, 0.9725, 0.4512], ["Ga", 0.3133, 0.2845, 0.4405], ["Ga", 0.0289, 0.4902, 0.4362], ["Ga", 0.2212, 0.7233, 0.436], ["Ga", 0.5196, 0.9933, 0.4287], ["Ga", 0.714, 0.2238, 0.4401], ["Ga", 0.5137, 0.5183, 0.432], ["Ga", 0.7373, 0.7397, 0.4344], ["P", 0.1485, 0.3674, 0.3948], ["As", 0.3757, 0.121, 0.3928], ["P", 0.109, 0.8774, 0.4027], ["As", 0.3716, 0.6302, 0.3905], ["P", 0.6297, 0.3759, 0.3947], ["As", 0.8704, 0.1216, 0.3988], ["P", 0.6329, 0.8667, 0.3884], ["As", 0.8768, 0.6091, 0.3969], ["Ga", 0.0089, 0.2476, 0.3529], ["Ga", 0.236, 0.9968, 0.353], ["Ga", 0.0013, 0.7491, 0.3536], ["Ga", 0.2476, 0.4994, 0.3483], ["Ga", 0.5044, 0.2504, 0.3503], ["Ga", 0.7511, 0.004, 0.349], ["Ga", 0.5027, 0.7494, 0.3475], ["Ga", 0.7471, 0.4973, 0.3501], ["P", 0.125, 0.125, 0.3065], ["As", 0.375, 0.375, 0.3065], ["P", 0.125, 0.625, 0.3065], ["As", 0.375, 0.875, 0.3065], ["P", 0.625, 0.125, 0.3065], ["As", 0.875, 0.375, 0.3065], ["P", 0.625, 0.625, 0.3065], ["As", 0.875, 0.875, 0.3065], ["Ga", 0.0044, 0.0, 0.2628], ["Ga", 0.2456, 0.25, 0.2628], ["Ga", 0.0044, 0.5, 0.2628], ["Ga", 0.2456, 0.75, 0.2628], ["Ga", 0.5044, 0.0, 0.2628], ["Ga", 0.7456, 0.25, 0.2628], ["Ga", 0.5044, 0.5, 0.2628], ["Ga", 0.7456, 0.75, 0.2628], ["P", 0.125, 0.375, 0.219], ["As", 0.375, 0.125, 0.219], ["P", 0.125, 0.875, 0.219], ["As", 0.375, 0.625, 0.219], ["P", 0.625, 0.375, 0.219], ["As", 0.875, 0.125, 0.219], ["P", 0.625, 0.875, 0.219], ["As", 0.875, 0.625, 0.219], ["Ga", 0.0044, 0.25, 0.1752], ["Ga", 0.2456, 0.0, 0.1752], ["Ga", 0.0044, 0.75, 0.1752], ["Ga", 0.2456, 0.5, 0.1752], ["Ga", 0.5044, 0.25, 0.1752], ["Ga", 0.7456, 0.0, 0.1752], ["Ga", 0.5044, 0.75, 0.1752], ["Ga", 0.7456, 0.5, 0.1752], ["P", 0.125, 0.125, 0.1314], ["As", 0.375, 0.375, 0.1314], ["P", 0.125, 0.625, 0.1314], ["As", 0.375, 0.875, 0.1314], ["P", 0.625, 0.125, 0.1314], ["As", 0.875, 0.375, 0.1314], ["P", 0.625, 0.625, 0.1314], ["As", 0.875, 0.875, 0.1314], ["Ga", 0.0063, 0.0004, 0.0865], ["Ga", 0.2436, 0.2594, 0.0858], ["Ga", 0.0121, 0.4937, 0.0866], ["Ga", 0.2445, 0.7506, 0.0866], ["Ga", 0.4959, 0.0113, 0.0891], ["Ga", 0.7531, 0.2478, 0.0871], ["Ga", 0.501, 0.5059, 0.0871], ["Ga", 0.7426, 0.755, 0.0885], ["P", 0.1261, 0.3742, 0.039], ["As", 0.3806, 0.1417, 0.042], ["P", 0.13, 0.8802, 0.0413], ["As", 0.3749, 0.6315, 0.0397], ["P", 0.6327, 0.3831, 0.0453], ["As", 0.8839, 0.1256, 0.0406], ["P", 0.6186, 0.8873, 0.0482], ["As", 0.8855, 0.636, 0.046], ["Ga", 0.0143, 0.2118, 0.9834], ["Ga", 0.2631, 0.0044, 0.9994], ["Ga", 0.0132, 0.7487, 0.997], ["Ga", 0.2255, 0.5278, 0.9956], ["Ga", 0.5282, 0.2569, 0.9993], ["Ga", 0.7223, 0.0203, 0.0033], ["Ga", 0.4776, 0.7947, 0.0035], ["Ga", 0.7488, 0.5172, 0.0069], ["O", 0.6175, 0.5099, 0.7765], ["Zr", 0.0279, 0.918, 0.6605], ["Mg", 0.6171, 0.1247, 0.7579], ["Mg", 0.883, 0.7682, 0.5212], ["Mg", 0.1419, 0.8455, 0.5805], ["O", 0.5895, 0.1264, 0.455], ["O", 0.2782, 0.7301, 0.5687], ["Mg", 0.9053, 0.51, 0.573], ["O", 0.5435, 0.2879, 0.7707], ["Mg", 0.2203, 0.5722, 0.7896], ["O", 0.447, 0.3439, 0.8658], ["O", 0.5544, 0.5567, 0.8786], ["Zr", 0.1818, 0.6331, 0.5268], ["Mg", 0.525, 0.8944, 0.7714], ["O", 0.8078, 0.6633, 0.8825], ["O", 0.8283, 0.0407, 0.8636], ["Zr", 0.9833, 0.0337, 0.8273], ["O", 0.0892, 0.9881, 0.8822], ["Mg", 0.7251, 0.6508, 0.7777], ["O", 0.2886, 0.473, 0.5386], ["Mg", 0.8926, 0.0037, 0.5595], ["O", 0.5995, 0.908, 0.7166], ["Mg", 0.248, 0.9234, 0.8508], ["O", 0.5281, 0.1929, 0.5446], ["Mg", 0.5372, 0.2502, 0.9059], ["O", 0.3808, 0.585, 0.8188], ["O", 0.1735, 0.2997, 0.8879], ["O", 0.2693, 0.5108, 0.9358], ["O", 0.7984, 0.3064, 0.7852], ["O", 0.4464, 0.0647, 0.7375], ["Zr", 0.4336, 0.7145, 0.603], ["Zr", 0.2623, 0.9695, 0.754], ["Zr", 0.7559, 0.8651, 0.6924], ["O", 0.1294, 0.6535, 0.972], ["O", 0.329, 0.2196, 0.4947], ["O", 0.9, 0.2477, 0.6564], ["O", 0.0512, 0.7601, 0.5371], ["O", 0.1308, 0.326, 0.6426], ["Mg", 0.0277, 0.1734, 0.6208], ["O", 0.8636, 0.3469, 0.5592], ["Mg", 0.2076, 0.2088, 0.6853], ["O", 0.8836, 0.7809, 0.649], ["O", 0.1155, 0.6095, 0.4628], ["O", 0.774, 0.2473, 0.4941], ["Mg", 0.4004, 0.4982, 0.6948], ["O", 0.389, 0.9148, 0.973], ["O", 0.4192, 0.4093, 0.4626], ["Mg", 0.7405, 0.1841, 0.6466], ["Zr", 0.4644, 0.2579, 0.644], ["O", 0.34, 0.7811, 0.8819], ["Zr", 0.0897, 0.4399, 0.9099], ["O", 0.8568, 0.0057, 0.6791], ["O", 0.4648, 0.9361, 0.4797], ["Zr", 0.7503, 0.7211, 0.603], ["Zr", 0.4927, 0.7096, 0.853], ["Mg", 0.9918, 0.3936, 0.6787], ["O", 0.0022, 0.3806, 0.4782], ["O", 0.0968, 0.6176, 0.8807], ["O", 0.2918, 0.5876, 0.7333], ["O", 0.6666, 0.8565, 0.6376], ["O", 0.5696, 0.4182, 0.6871], ["Mg", 0.2249, 0.6826, 0.9164], ["O", 0.7096, 0.2981, 0.9003], ["O", 0.3682, 0.3237, 0.5947], ["Zr", 0.4233, 0.3528, 0.5279], ["O", 0.5791, 0.0998, 0.6449], ["O", 0.0575, 0.5837, 0.6954], ["Mg", 0.7233, 0.9014, 0.8354], ["O", 0.7439, 0.5678, 0.9537], ["O", 0.6413, 0.3168, 0.616], ["Mg", 0.6385, 0.5905, 0.5232], ["O", 0.4394, 0.8838, 0.6192], ["Zr", 0.9539, 0.2532, 0.5141], ["Zr", 0.4781, 0.4318, 0.8108], ["Mg", 0.6487, 0.9853, 0.5962], ["O", 0.9264, 0.0237, 0.7644], ["Mg", 0.1472, 0.2858, 0.7737], ["Mg", 0.4314, 0.4637, 0.9153], ["Zr", 0.1821, 0.3766, 0.5853], ["O", 0.3443, 0.622, 0.652], ["O", 0.7255, 0.9498, 0.9488], ["O", 0.3743, 0.9167, 0.8037], ["Mg", 0.9854, 0.559, 0.7535], ["O", 0.5903, 0.4243, 0.5325], ["O", 0.7991, 0.6285, 0.545], ["Zr", 0.7523, 0.1276, 0.9135], ["O", 0.6055, 0.761, 0.8037], ["Mg", 0.3879, 0.2335, 0.7467], ["Mg", 0.0015, 0.8391, 0.7681], ["Mg", 0.4792, 0.042, 0.8433], ["Zr", 0.9314, 0.3683, 0.8179], ["O", 0.3158, 0.3413, 0.7934], ["Mg", 0.464, 0.7726, 0.4961], ["O", 0.8297, 0.5559, 0.6268], ["O", 0.0851, 0.2412, 0.5621], ["O", 0.3173, 0.0932, 0.8644], ["O", 0.0795, 0.5183, 0.5703], ["O", 0.9248, 0.8141, 0.9527], ["Zr", 0.7414, 0.7565, 0.9317], ["O", 0.7853, 0.8666, 0.563], ["Zr", 0.6936, 0.3812, 0.7374], ["O", 0.4727, 0.3352, 0.9535], ["O", 0.349, 0.1156, 0.6567], ["O", 0.3373, 0.8614, 0.7076], ["O", 0.5982, 0.6268, 0.6212], ["O", 0.6219, 0.8296, 0.8838], ["Zr", 0.9193, 0.1543, 0.717], ["O", 0.8388, 0.4744, 0.7127], ["O", 0.1473, 0.7979, 0.6392], ["Mg", 0.5388, 0.9294, 0.9303], ["O", 0.0719, 0.6834, 0.7892], ["O", 0.6454, 0.1522, 0.9773], ["Zr", 0.4584, 0.9761, 0.6747], ["O", 0.1067, 0.8563, 0.7183], ["O", 0.8426, 0.839, 0.4667], ["O", 0.2282, 0.146, 0.7467], ["O", 0.3025, 0.7214, 0.486], ["O", 0.5337, 0.7138, 0.5479], ["O", 0.1451, 0.0892, 0.9655], ["O", 0.5665, 0.0806, 0.8965], ["O", 0.6153, 0.015, 0.8051], ["O", 0.0178, 0.3618, 0.9578], ["Zr", 0.2119, 0.6991, 0.6916], ["O", 0.0304, 0.9899, 0.599], ["Zr", 0.9559, 0.6678, 0.843], ["Mg", 0.6718, 0.4768, 0.6404], ["O", 0.0797, 0.4442, 0.7918], ["O", 0.075, 0.0883, 0.6771], ["Mg", 0.892, 0.6261, 0.6799], ["O", 0.9254, 0.4382, 0.8764], ["O", 0.5751, 0.7568, 0.9591], ["O", 0.8252, 0.733, 0.7313], ["O", 0.7296, 0.1992, 0.7148], ["O", 0.9156, 0.1297, 0.9426], ["Mg", 0.7499, 0.4815, 0.8983], ["Mg", 0.4623, 0.0991, 0.4995], ["O", 0.8653, 0.557, 0.8024], ["O", 0.9006, 0.8372, 0.8238], ["O", 0.9571, 0.0599, 0.5021], ["O", 0.1333, 0.9422, 0.8009], ["Mg", 0.9913, 0.9718, 0.9335], ["O", 0.035, 0.2885, 0.7266], ["O", 0.606, 0.6452, 0.4631], ["Zr", 0.6916, 0.2721, 0.5546], ["Mg", 0.3005, 0.262, 0.8486], ["Mg", 0.184, 0.1265, 0.905], ["O", 0.3563, 0.3229, 0.6925], ["O", 0.0314, 0.2087, 0.819], ["O", 0.7667, 0.1156, 0.5824]]}, "structure_after_r2scan": {"lattice_angstrom": [[11.115, 0.0, 0.0], [0.0, 11.115, 0.0], [0.0, 0.0, 31.727]], "sites_fractional": [["Ga", 0.9244, 0.9693, 0.4531], ["Ga", 0.3054, 0.2814, 0.4392], ["Ga", 0.0176, 0.4835, 0.4365], ["Ga", 0.2067, 0.7209, 0.4363], ["Ga", 0.5117, 0.9908, 0.4284], ["Ga", 0.7015, 0.2227, 0.4413], ["Ga", 0.5068, 0.5143, 0.4321], ["Ga", 0.7281, 0.7337, 0.4348], ["P", 0.143, 0.3659, 0.3949], ["As", 0.3707, 0.1197, 0.3917], ["P", 0.1, 0.876, 0.4024], ["As", 0.3656, 0.6313, 0.3918], ["P", 0.6241, 0.3743, 0.3945], ["As", 0.8624, 0.1216, 0.4002], ["P", 0.628, 0.8643, 0.3887], ["As", 0.8711, 0.6072, 0.397], ["Ga", 0.0057, 0.2449, 0.3534], ["Ga", 0.2313, 0.9931, 0.353], ["Ga", 0.998, 0.7464, 0.3535], ["Ga", 0.2455, 0.498, 0.3489], ["Ga", 0.5021, 0.2478, 0.35], ["Ga", 0.748, 0.0016, 0.3497], ["Ga", 0.4992, 0.7464, 0.3478], ["Ga", 0.7438, 0.4953, 0.3499], ["P", 0.125, 0.125, 0.3065], ["As", 0.375, 0.375, 0.3065], ["P", 0.125, 0.625, 0.3065], ["As", 0.375, 0.875, 0.3065], ["P", 0.625, 0.125, 0.3065], ["As", 0.875, 0.375, 0.3065], ["P", 0.625, 0.625, 0.3065], ["As", 0.875, 0.875, 0.3065], ["Ga", 0.0044, 0.0, 0.2628], ["Ga", 0.2456, 0.25, 0.2628], ["Ga", 0.0044, 0.5, 0.2628], ["Ga", 0.2456, 0.75, 0.2628], ["Ga", 0.5044, 0.0, 0.2628], ["Ga", 0.7456, 0.25, 0.2628], ["Ga", 0.5044, 0.5, 0.2628], ["Ga", 0.7456, 0.75, 0.2628], ["P", 0.125, 0.375, 0.219], ["As", 0.375, 0.125, 0.219], ["P", 0.125, 0.875, 0.219], ["As", 0.375, 0.625, 0.219], ["P", 0.625, 0.375, 0.219], ["As", 0.875, 0.125, 0.219], ["P", 0.625, 0.875, 0.219], ["As", 0.875, 0.625, 0.219], ["Ga", 0.0044, 0.25, 0.1752], ["Ga", 0.2456, 0.0, 0.1752], ["Ga", 0.0044, 0.75, 0.1752], ["Ga", 0.2456, 0.5, 0.1752], ["Ga", 0.5044, 0.25, 0.1752], ["Ga", 0.7456, 0.0, 0.1752], ["Ga", 0.5044, 0.75, 0.1752], ["Ga", 0.7456, 0.5, 0.1752], ["P", 0.125, 0.125, 0.1314], ["As", 0.375, 0.375, 0.1314], ["P", 0.125, 0.625, 0.1314], ["As", 0.375, 0.875, 0.1314], ["P", 0.625, 0.125, 0.1314], ["As", 0.875, 0.375, 0.1314], ["P", 0.625, 0.625, 0.1314], ["As", 0.875, 0.875, 0.1314], ["Ga", 0.0072, 0.9994, 0.0865], ["Ga", 0.2444, 0.2574, 0.086], ["Ga", 0.0128, 0.4928, 0.0869], ["Ga", 0.2446, 0.7483, 0.0863], ["Ga", 0.4982, 0.0089, 0.0894], ["Ga", 0.7543, 0.2453, 0.0873], ["Ga", 0.5023, 0.5038, 0.0872], ["Ga", 0.7435, 0.7526, 0.0885], ["P", 0.1244, 0.3712, 0.0399], ["As", 0.3815, 0.1372, 0.0428], ["P", 0.1284, 0.8772, 0.0415], ["As", 0.3732, 0.6257, 0.0399], ["P", 0.6325, 0.3776, 0.0458], ["As", 0.8827, 0.1211, 0.0403], ["P", 0.618, 0.8827, 0.0485], ["As", 0.884, 0.6318, 0.0459], ["Ga", 0.0127, 0.2003, 0.9824], ["Ga", 0.2622, 0.0014, 0.0002], ["Ga", 0.011, 0.744, 0.9971], ["Ga", 0.2216, 0.5216, 0.9965], ["Ga", 0.5301, 0.2485, 0.0001], ["Ga", 0.7231, 0.0114, 0.003], ["Ga", 0.4748, 0.7896, 0.0045], ["Ga", 0.7511, 0.5078, 0.0071], ["O", 0.628, 0.4869, 0.7875], ["Zr", 0.0161, 0.9133, 0.6631], ["Mg", 0.6061, 0.1122, 0.7577], ["Mg", 0.863, 0.7633, 0.523], ["Mg", 0.1206, 0.8392, 0.5818], ["O", 0.5784, 0.1233, 0.4554], ["O", 0.2563, 0.7241, 0.5695], ["Mg", 0.8851, 0.5037, 0.5756], ["O", 0.5389, 0.2767, 0.7713], ["Mg", 0.218, 0.5601, 0.7899], ["O", 0.4368, 0.3308, 0.8673], ["O", 0.5462, 0.5459, 0.8829], ["Zr", 0.1623, 0.6293, 0.5269], ["Mg", 0.5176, 0.8768, 0.7732], ["O", 0.8008, 0.6496, 0.882], ["O", 0.8264, 0.0221, 0.8666], ["Zr", 0.977, 0.0197, 0.8268], ["O", 0.0821, 0.9709, 0.8829], ["Mg", 0.7231, 0.6371, 0.7815], ["O", 0.2652, 0.4662, 0.5365], ["Mg", 0.8741, 0.9996, 0.5619], ["O", 0.5876, 0.8886, 0.7182], ["Mg", 0.2402, 0.9103, 0.8508], ["O", 0.5069, 0.1862, 0.5477], ["Mg", 0.5288, 0.2368, 0.9064], ["O", 0.379, 0.5705, 0.819], ["O", 0.1664, 0.2861, 0.8894], ["O", 0.2624, 0.4994, 0.9371], ["O", 0.8213, 0.2776, 0.7776], ["O", 0.4419, 0.0556, 0.7346], ["Zr", 0.4164, 0.7082, 0.6009], ["Zr", 0.2513, 0.9573, 0.7534], ["Zr", 0.7495, 0.8578, 0.6966], ["O", 0.1316, 0.6518, 0.974], ["O", 0.3175, 0.214, 0.4929], ["O", 0.8843, 0.2423, 0.6596], ["O", 0.0314, 0.7559, 0.5374], ["O", 0.1185, 0.3177, 0.6423], ["Mg", 0.0099, 0.1664, 0.623], ["O", 0.8405, 0.3423, 0.5614], ["Mg", 0.1905, 0.1999, 0.6864], ["O", 0.8742, 0.7744, 0.6531], ["O", 0.1024, 0.6051, 0.4621], ["O", 0.7507, 0.2461, 0.4965], ["Mg", 0.3991, 0.4939, 0.6943], ["O", 0.3876, 0.9099, 0.974], ["O", 0.4101, 0.4054, 0.4618], ["Mg", 0.722, 0.1774, 0.6494], ["Zr", 0.4361, 0.2281, 0.6368], ["O", 0.3345, 0.768, 0.8819], ["Zr", 0.0831, 0.4261, 0.9113], ["O", 0.8433, 0.0025, 0.6834], ["O", 0.4531, 0.9319, 0.4783], ["Zr", 0.7398, 0.7158, 0.6067], ["Zr", 0.4878, 0.6943, 0.855], ["Mg", 0.9847, 0.3875, 0.68], ["O", 0.9824, 0.3735, 0.4776], ["O", 0.0907, 0.6042, 0.8826], ["O", 0.2844, 0.5773, 0.7328], ["O", 0.6583, 0.8483, 0.6417], ["O", 0.5779, 0.4579, 0.6977], ["Mg", 0.2194, 0.6717, 0.9174], ["O", 0.7012, 0.2877, 0.8984], ["O", 0.3392, 0.3103, 0.5907], ["Zr", 0.4029, 0.3486, 0.5273], ["O", 0.5628, 0.0854, 0.6443], ["O", 0.0506, 0.5747, 0.6956], ["Mg", 0.7167, 0.8889, 0.8367], ["O", 0.7393, 0.5562, 0.954], ["O", 0.6146, 0.3116, 0.6204], ["Mg", 0.6214, 0.5844, 0.5255], ["O", 0.4383, 0.8764, 0.6166], ["Zr", 0.9306, 0.2495, 0.5148], ["Zr", 0.4736, 0.4155, 0.8125], ["Mg", 0.6322, 0.9724, 0.5984], ["O", 0.9144, 0.0159, 0.7657], ["Mg", 0.1442, 0.2704, 0.7743], ["Mg", 0.4238, 0.451, 0.9173], ["Zr", 0.159, 0.3702, 0.5841], ["O", 0.3337, 0.6142, 0.651], ["O", 0.727, 0.9401, 0.9486], ["O", 0.3652, 0.9078, 0.8028], ["Mg", 0.9832, 0.5424, 0.7545], ["O", 0.5697, 0.4187, 0.5354], ["O", 0.7814, 0.6238, 0.5476], ["Zr", 0.7465, 0.1198, 0.9139], ["O", 0.5984, 0.7453, 0.8052], ["Mg", 0.3849, 0.2238, 0.7445], ["Mg", 0.9896, 0.8208, 0.7682], ["Mg", 0.4718, 0.0287, 0.8438], ["Zr", 0.9316, 0.3538, 0.8182], ["O", 0.3117, 0.3257, 0.7931], ["Mg", 0.4466, 0.7677, 0.4936], ["O", 0.8135, 0.5501, 0.6304], ["O", 0.0594, 0.2345, 0.5628], ["O", 0.3102, 0.0795, 0.8652], ["O", 0.0581, 0.5137, 0.5703], ["O", 0.9176, 0.7977, 0.952], ["Zr", 0.736, 0.7418, 0.9319], ["O", 0.7674, 0.8609, 0.5655], ["Zr", 0.6887, 0.3757, 0.7394], ["O", 0.4705, 0.3236, 0.9545], ["O", 0.3284, 0.0938, 0.6555], ["O", 0.3279, 0.8478, 0.7076], ["O", 0.5844, 0.6223, 0.6174], ["O", 0.6159, 0.8171, 0.8847], ["Zr", 0.9021, 0.1574, 0.7211], ["O", 0.8413, 0.4662, 0.7171], ["O", 0.1352, 0.7938, 0.6404], ["Mg", 0.5363, 0.9189, 0.9312], ["O", 0.0676, 0.6686, 0.7904], ["O", 0.6465, 0.1441, 0.9769], ["Zr", 0.4508, 0.9591, 0.6758], ["O", 0.0979, 0.847, 0.7197], ["O", 0.8289, 0.8345, 0.4677], ["O", 0.2254, 0.1344, 0.746], ["O", 0.2823, 0.7231, 0.4869], ["O", 0.5048, 0.7015, 0.5449], ["O", 0.1482, 0.0912, 0.9673], ["O", 0.5623, 0.068, 0.8965], ["O", 0.6077, 0.0014, 0.8052], ["O", 0.0089, 0.3549, 0.9601], ["Zr", 0.2029, 0.6892, 0.691], ["O", 0.0114, 0.9823, 0.601], ["Zr", 0.9528, 0.6534, 0.8441], ["Mg", 0.6514, 0.4753, 0.6423], ["O", 0.079, 0.429, 0.7937], ["O", 0.0614, 0.0814, 0.6781], ["Mg", 0.8825, 0.6178, 0.6832], ["O", 0.9209, 0.4216, 0.8773], ["O", 0.5726, 0.7488, 0.9606], ["O", 0.8228, 0.7271, 0.7357], ["O", 0.7089, 0.1951, 0.7141], ["O", 0.9134, 0.1214, 0.9413], ["Mg", 0.7429, 0.4702, 0.8983], ["Mg", 0.4505, 0.0939, 0.5], ["O", 0.8651, 0.5395, 0.804], ["O", 0.8946, 0.8224, 0.8245], ["O", 0.9344, 0.0571, 0.5039], ["O", 0.1248, 0.9301, 0.8007], ["Mg", 0.9616, 0.9549, 0.9279], ["O", 0.0386, 0.2787, 0.7255], ["O", 0.6, 0.6386, 0.4632], ["Zr", 0.6703, 0.2674, 0.558], ["Mg", 0.2907, 0.2484, 0.8492], ["Mg", 0.1738, 0.111, 0.9058], ["O", 0.3671, 0.3118, 0.6882], ["O", 0.0321, 0.1939, 0.8205], ["O", 0.7469, 0.1104, 0.5848]]}, "definitions": "The barrier for holes is the channel's valence edge less the insulator's, and that for electrons is the insulator's conduction edge less the channel's. By our own rule, the glass's valence edge passes over one filled level for every 20 anions, which in oxides usually puts it 0.2 to 0.7 eV under the highest, and with nitrogen can put it further. Its conduction edge passes over up to as many empty levels that are spread over fewer than ten atoms.", "run_times": ["r²SCAN and HSE06 on the channel's crystal in our DFT code (8 atoms): 49 s on 16 vCPUs (AMD EPYC).", "melt, quench and vibrations of the glass with PET-MAD, 6 runs (113 atoms): 1,947 to 2,046 s each on 4 vCPUs (AMD EPYC).", "r²SCAN relaxation of the glass in our DFT code, 6 runs (113 atoms): 136 to 338 s each on 16 vCPUs (AMD EPYC, Intel Xeon).", "levels of the glass in our DFT code, once with HSE06 and twice with dielectric-dependent PBE0, 6 runs (113 atoms): 216 to 600 s each on 16 vCPUs (AMD EPYC, Intel Xeon).", "melt and quench of the insulator on the channel with PET-MAD, 10 runs (237 atoms): 766 to 2,568 s each on 16 vCPUs (AMD EPYC, Intel Xeon).", "r²SCAN relaxation of the stack in our DFT code, 10 runs (237 atoms): 173 to 738 s each on 16 vCPUs (AMD EPYC, Intel Xeon)."]}